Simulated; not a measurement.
{"formula": "CaPd(BO3)2", "space_group": "R-3", "property": "lattice thermal conductivity", "of": {"temperature_K": 600}, "method": {"name": "the phonons' Boltzmann equation with three-phonon, four-phonon and isotope scattering, and wave-like tunnelling between branches, on forces from r²SCAN", "program": "The DFT code, phono3py 4.13 and FourPhonon 1.3, with our own scripts for the force constants", "known_error": "In our test of r²SCAN near 300 K on 44 crystals that are bonded in three dimensions, it lay typically 13% above single crystals' measured values and 50% above polycrystals', and one in ten was off by a factor of 2."}, "notes": ["The crystal is taken as perfectly ordered, and any mixing of its elements on one kind of site, as in a solid solution, would usually lower the conductivity, and greatly if their masses differ widely.", "The conductivity is a mean over directions, for the perfect lattice as it is at 0 K, whether or not that survives to this temperature.", "The force constants were fitted to the forces in 142 randomly displaced supercells, with Born charges found by perturbation theory with r²SCAN.", "The strongest bonds set the cubic forces' share, which says little of a loosely held atom.", "The carriers' medians are weighted by the heat that each mode carries, and that of the free path needn't be the product of the other two. These medians follow whichever modes still carry the heat, so more scattering can raise them.", "The carriers' speed along a direction is only its part that way, and the figures that name no direction are of the mean.", "Branches are counted from the lowest at each wavevector.", "The phonons' mesh has 1,089 wavevectors, and a listed mode's share of the heat is that of all its equivalent wavevectors together. The modes nearest Γ also stand for the longer waves that the mesh misses, so their shares, and those of the lowest frequencies, depend on the mesh.", "Tunnelling between branches is in the conductivity, and is left out of the shares of the heat and of the medians.", "Wavevectors q are in the reciprocal axes of the conventional cell.", "The remaining notes are on the crystal's structure and ground state.", "In our tests on compounds of Rh, Ir, Pd, Pt or Au with oxygen or a halogen, the gap in r²SCAN was typically 30 to 50% narrower than HSE06's, which may itself be too wide."], "values": {"conductivity_W_per_m_K": 6.8, "conductivity_by_axis_W_per_m_K": {"a": 8.3, "b": 8.3, "c": 3.9}, "isotopically_pure_conductivity_W_per_m_K": 6.9, "conductivity_in_100_nm_grains_W_per_m_K": 5.1, "conductivity_by_axis_within_one_100_nm_grain_W_per_m_K": {"a": 6.3, "b": 6.3, "c": 2.7}, "frequency_below_which_heat_is_carried_in_100_nm_grains_cm-1": {"50%": 109, "90%": 240}, "percent_of_heat_by_the_lowest_three_branches_in_100_nm_grains": 78, "lattice_thermal_diffusivity_mm2_per_s": 2.1, "isochoric_heat_capacity_MJ_per_m3_K": 3.32, "heat_carriers": {"median_free_path_nm": 23, "median_speed_km_per_s": 3.7, "median_lifetime_ps": 5.2, "percent_of_heat_capacity_that_carries_half_the_heat": 1.0}, "heat_carriers_along_the_best_direction": {"median_speed_km_per_s": 3.2, "median_lifetime_ps": 5.1, "percent_of_heat_capacity_that_carries_half_the_heat": 0.66}, "heat_carriers_along_the_worst_direction": {"median_speed_km_per_s": 2.5, "median_lifetime_ps": 7.6, "percent_of_heat_capacity_that_carries_half_the_heat": 0.33}, "frequency_below_which_heat_is_carried_cm-1": {"50%": 94, "90%": 209}, "percent_of_heat_by_frequency_cm-1": {"0 to 50": 18, "50 to 100": 37, "100 to 150": 26, "150 to 200": 9, "200 to 250": 4, "250 to 300": 2, "over 300": 5}, "percent_of_heat_by_branch": {"1": 21, "2": 33, "3": 30, "4": 3, "5": 2, "6": 2, "7 to 30": 9}, "modes_that_carry_the_most_heat": [{"branch": 3, "at": "q = (1/11, 0, 0)", "equivalent_wavevectors": 6, "frequency_cm-1": 60, "speed_km_per_s": 8.1, "lifetime_ps": 16, "percent_of_heat": 6.5}, {"branch": 2, "at": "q = (1/11, 0, 0)", "equivalent_wavevectors": 6, "frequency_cm-1": 35, "speed_km_per_s": 5.0, "lifetime_ps": 23, "percent_of_heat": 3.5}, {"branch": 2, "at": "q = (1/11, 0, 1/3)", "equivalent_wavevectors": 6, "frequency_cm-1": 36, "speed_km_per_s": 3.7, "lifetime_ps": 37, "percent_of_heat": 2.7}, {"branch": 3, "at": "q = (0, 0, 1/3)", "equivalent_wavevectors": 2, "frequency_cm-1": 41, "speed_km_per_s": 5.8, "lifetime_ps": 33, "percent_of_heat": 2.4}, {"branch": 1, "at": "q = (0, 1/11, 1/3)", "equivalent_wavevectors": 6, "frequency_cm-1": 38, "speed_km_per_s": 3.9, "lifetime_ps": 26, "percent_of_heat": 2.1}, {"branch": 3, "at": "q = (0, 1/11, 1/3)", "equivalent_wavevectors": 6, "frequency_cm-1": 66, "speed_km_per_s": 6.8, "lifetime_ps": 8.1, "percent_of_heat": 2.0}, {"branch": 1, "at": "q = (1/11, 0, 1/3)", "equivalent_wavevectors": 6, "frequency_cm-1": 33, "speed_km_per_s": 3.7, "lifetime_ps": 27, "percent_of_heat": 2.0}, {"branch": 3, "at": "q = (1/11, 1/11, 0)", "equivalent_wavevectors": 6, "frequency_cm-1": 102, "speed_km_per_s": 7.5, "lifetime_ps": 6.8, "percent_of_heat": 1.8}], "heat_capacity_weighted_anharmonic_linewidth_percent_of_frequency": 2.2, "cubic_forces_at_classical_thermal_displacements_percent_of_harmonic": 19, "four_phonon_percent_of_heat_carrying_phonons_scattering": 10, "tunnelling_percent_of_conductivity": 6}, "structure": {"cell": {"a": 4.777, "c": 16.016}, "sites": [["Ca", "3a", 0, 0, 0], ["Pd", "3b", 0, 0, 0.5], ["B", "6c", 0, 0, 0.2341], ["O", "18f", 0.0274, 0.2999, 0.2393]], "relaxed_in": "r²SCAN", "starting_structure": "a calculated one from the Open Quantum Materials Database"}, "ground_state": {"method": "r²SCAN", "program": "dft", "energy_above_hull_meV_per_atom": 20, "magnetic_order": "none"}, "notes_on_the_results": {"notes": ["The conductivity would be 11% higher without four-phonon scattering, and unchanged in the relaxation-time approximation.", "Our own correction for the longest sound waves, which phono3py's mesh samples poorly, gives 11% of the conductivity.", "The grains' walls are taken to scatter every phonon. The conductivity in grains includes 0.42 W/(m K) of tunnelling, which was calculated again with the walls' scattering added to the modes' widths. The values by axis within one grain include tunnelling.", "Tunnelling isn't calculated again for the mean values without four-phonon scattering and with one isotope of each element, but is held at 0.42 W/(m K).", "By the fitted force constants, the lowest optical mode at Γ is 177 cm⁻¹, with 58% of its kinetic energy on Ca and 37% on O; and the lowest mode of the waves that double the cell, at q = (0, 0, 3/2), is 85 cm⁻¹, moving the atoms mostly perpendicular to c, with 49% of its kinetic energy on Pd and 42% on O. A mode can be low because its atoms are heavy, so these shares needn't show which atom is held most loosely.", "A separate calculation of its harmonic spectrum, by frozen waves, found no imaginary mode at its own wavevectors."]}, "run_times": {"this_property": ["Drawing of randomly displaced supercells: 2 s on 4 vCPUs (AMD EPYC).", "r²SCAN single point, 140 runs: from 6 s (30 atoms, 6 k-points) to 21 s (50 atoms, 2×2×2 k-mesh) on 4 vCPUs (AMD EPYC), summing to 32 min.", "r²SCAN single point, 6 runs (50 atoms, 12 k-points): 8 to 10 s each on 16 vCPUs (AMD EPYC), summing to 54 s.", "r²SCAN DFPT permittivity and Born charges with their ground state (10 atoms, 196 k-points, further k-points of its own for the field's response): 10 s on 16 vCPUs (AMD EPYC).", "phono3py and FourPhonon, phonon Boltzmann transport with three-phonon scattering and randomly sampled four-phonon processes, after a fit of force constants to given forces (10 atoms, 1,089 three-phonon q-points): 3.5 min on 16 vCPUs (AMD EPYC).", "Together these used 3.3 vCPU-hours."]}}